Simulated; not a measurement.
{"formula": "Pt3AuBi8", "space_group": "R-3", "property": "plasma frequency and Fermi velocity", "method": {"name": "r²SCAN+rVV10", "program": "The DFT code and BoltzTraP2 26.3.1", "known_error": "In our tests on 28 metals, its plasma frequencies missed the measured ones by 13% in the median and were mostly too high, most of all in the magnets Fe and FeSn, at 1.7 and 2.6 times the measured."}, "notes": ["BoltzTraP2 interpolated the bands from 2300 irreducible k-points. The sums over the Fermi surface are at 300 K, without spin–orbit coupling. The plasma frequency is Drude's, unscreened. All electrons are taken to have one mean free path λ, which isn't calculated. Correlations that make electrons heavier are left out."], "structure": {"cell": {"a": 9.603, "c": 11.746}, "sites": [["Pt", "9d", 0.5, 0, 0.5], ["Au", "3b", 0, 0, 0.5], ["Bi", "6c", 0, 0, 0.1291], ["Bi", "18f", 0.0058, 0.259, 0.6259]], "relaxed_in": "r²SCAN+rVV10", "starting_structure": "a calculated one, made by putting other elements into a structure from the Materials Project or the Crystallography Open Database and relaxing it with the learned potential PET-OMat"}, "values": {"plasma_frequency_eV": 3.76, "rms_fermi_velocity_1e5_m_per_s": 6.36, "resistivity_times_mean_free_path_1e-16_ohm_m2": 23.8, "lowest_plasma_frequency_eV": 3.73, "highest_plasma_frequency_eV": 3.81, "resistivity_times_mean_free_path_along_best_axis_1e-16_ohm_m2": 23.6, "resistivity_times_mean_free_path_along_worst_axis_1e-16_ohm_m2": 23.9}, "ground_state": {"method": "r²SCAN+rVV10", "program": "dft", "energy_above_hull_meV_per_atom": 7, "magnetic_order": "none"}, "notes_on_the_results": {"notes": ["The plasma frequency is 3.73 eV in the ab plane and 3.81 along c, with a root mean square of 3.76. On their own k-mesh, these sums have 0.35 states per eV and atom at the Fermi level.", "The resistivity times λ is 23.9 × 10⁻¹⁶ Ω m² in the ab plane and 23.6 along c, with a harmonic mean of 23.8."]}, "run_times": {"this_property": ["r²SCAN+rVV10 single point with band energies, 10 runs (12 atoms, 128 k-points): from 12 s (bands at 46 k-points) to 53 s (bands at 892 k-points) on 16 vCPUs (AMD EPYC), summing to 5.2 min.", "BoltzTraP2, band interpolation and Boltzmann transport, 5 runs (12 atoms): from 4 s (5 bands, 46 irreducible k-points) to 33 s (6 bands, 2,300 irreducible k-points) on 4 vCPUs (AMD EPYC), summing to 52 s.", "Together these used 87 vCPU-minutes."]}}